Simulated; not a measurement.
{"formula": "Na2Tl3PuO6", "space_group": "C2/m", "property": "relaxed structure and formation energy", "method": {"name": "r²SCAN", "program": "dft", "known_error": "On compounds of Pa to Cm in our tests, with or without rVV10, it missed over 50 measured formation enthalpies by 0.07 to 0.08 eV per atom and 147 volumes by 2.2% on average."}, "notes": ["A learned potential took the relaxation's first steps, and DFT finished it. No distortion of lower symmetry was looked for, except any that an order of spins or orbitals brings, so the crystal may be unstable against one.", "The values with spin–orbit coupling rest on a further run, with no atom moved and the spins started along c. All the others leave it out. With Pa to Cm we haven't tested the coupling's effect on the formation energy against measurement, and it can differ much between functionals and between programs.", "The hull is built from a list of measured and predicted phases of these elements, in the same method. Most of those were relaxed by a learned potential and then loosely by DFT, which in a few left the potential's cell as it was.", "In our tests the cohesive energies of Th to Cm missed by up to 1 eV per atom.", "Without spin–orbit coupling, which lowers free atoms of Tl, Pb, Bi and Po, the cohesive energy is too high.", "The density takes Pu's mass number as 244.", "A label such as Tl1 counts that element's sites, in the structure's order.", "The formation energy is relative to bcc Na, hcp Tl, distorted δ-Pu (not its usual form, antiferromagnetic in r²SCAN, unlike the real metal) and O₂ molecules.", "Our list of phases has no other structure of this formula, so none was compared.", "A partly filled 5f shell has several states in r²SCAN, and a calculation can end in one that is up to 0.1 eV per atom above the lowest, with another gap and another ranking of the magnetic orders.", "The moments on plutonium are the spins alone, without the orbital moment, which opposes the spin and is usually as large or larger. The real moments on plutonium, and their order, may be quite different, or they may vanish.", "Plutonium has no stable isotope, so this crystal is radioactive.", "Its gap is called direct or indirect in the zone of the magnetic cell, which is twice as large as the crystal's primitive cell and folds its bands. r²SCAN puts the filled 5f levels of plutonium too high and the empty ones too low, so the real gap may be much wider than r²SCAN's, as it was by 1.5 to 2 eV in our tests of three dioxides.", "With spin–orbit coupling a gap in r²SCAN is usually too narrow, so it needn't be nearer the real one than the gap without.", "r²SCAN can choose the wrong magnetic order, or give one to a crystal that really has none."], "structure": {"cell": {"a": 6.055, "b": 10.488, "c": 6.481, "beta": 105.5}, "sites": [["Na", "4g", 0, 0.1674, 0], ["Tl", "2c", 0, 0, 0.5], ["Tl", "4h", 0, 0.3311, 0.5], ["Pu", "2b", 0, 0.5, 0], ["O", "4i", 0.2988, 0, 0.2225], ["O", "8j", 0.1977, 0.3664, 0.1657]], "relaxed_in": "r²SCAN", "before_relaxation": {"source": "a calculated one from the Alexandria database", "space_group": "C2/m", "cell": {"a": 6.128, "b": 10.693, "c": 6.551, "beta": 105.63}, "sites": [["Na", "4g", 0, 0.168, 0], ["Tl", "2c", 0, 0, 0.5], ["Tl", "4h", 0, 0.3328, 0.5], ["Pu", "2b", 0, 0.5, 0], ["O", "4i", 0.2988, 0, 0.2167], ["O", "8j", 0.1976, 0.3671, 0.1683]]}}, "values": {"formation_energy_eV_per_atom": -1.691, "energy_above_hull_meV_per_atom": 47, "cohesive_energy_eV_per_atom": 4.08, "band_gap_eV": 1.27, "gap_is_direct": true, "least_direct_gap_eV": 1.27, "density_g_per_cm3": 8.37, "volume_Å3_per_atom": 16.52, "magnetic_order": "antiferromagnetic", "kind_of_order_is_decided_in_this_method": true, "net_moment_μB_per_formula_unit": 0.0, "formation_energy_with_spin_orbit_eV_per_atom": -1.705, "band_gap_with_spin_orbit_eV": 1.08, "dimensions_of_bonding": 3, "is_polar": false, "nearest_neighbours_Å": {"Pu–O": 1.97, "Na–O": 2.38, "Tl–O": 2.59}, "neighbours": {"Na": "6 O (2 at 2.38, 2 at 2.50 and 2 at 2.65 Å)", "Tl1": "6 O (4 at 2.81 and 2 at 2.87 Å) and 6 Tl (2 at 3.47 and 4 at 3.51 Å)", "Tl2": "4 O (2 at 2.59 and 2 at 2.77 Å) and 6 Tl (3 at 3.47, 2 at 3.51 and 1 at 3.54 Å) [2 more O at 3.20 Å]", "Pu": "6 O (4 at 1.97 and 2 at 2.12 Å) [PuO₆ octahedron]", "O1": "1 Pu at 2.12 Å, 3 Tl (2 at 2.59 and 1 at 2.87 Å) and 2 Na at 2.65 Å", "O2": "1 Pu at 1.97 Å, 2 Na at 2.38 and 2.50 Å and 2 Tl at 2.77 and 2.81 Å"}, "shortest_distances_of_other_pairs_Å": {"Na–Na": 3.49, "Na–Pu": 3.49, "Na–Tl": 3.67, "Tl–Pu": 3.69}, "lowest_mixture_of_other_formulas": [{"formula": "NaTlO2", "space_group": "R-3m", "share_of_atoms": 0.429, "formation_energy_eV_per_atom": -1.212, "structure_is_from": "the Materials Project"}, {"formula": "PuO2", "space_group": "Fm-3m", "share_of_atoms": 0.214, "formation_energy_eV_per_atom": -3.581, "structure_is_from": "the Materials Project"}, {"formula": "Tl2O", "space_group": "R-3m", "share_of_atoms": 0.214, "formation_energy_eV_per_atom": -0.664, "structure_is_from": "the Materials Project"}, {"formula": "Na5PuO6", "space_group": "C2/m", "share_of_atoms": 0.143, "formation_energy_eV_per_atom": -2.166, "structure_is_by_analogy": true}], "energy_above_that_mixture_meV_per_atom": 47}, "notes_on_the_results": {"notes": ["Through its 6 O, Na shares edges with 3 Na, 2 Tl and 3 Pu, and corners with 10 Tl. Through its 6 O, Tl1 shares edges with 4 Na, 4 Tl and 2 Pu, and corners with 4 Na and 2 Pu. Through its 4 O, Tl2 shares edges with 3 Tl and 2 Pu, and corners with 8 Na. Through its 6 O, Pu shares edges with 6 Na and 6 Tl, and corners with 2 Tl."]}, "run_times": {"relaxation_and_ground_state": ["The learned potential PET-OMat, first guess at the structure, which DFT may not use (12 atoms): 9 s on 4 vCPUs (AMD EPYC).", "r²SCAN single point, 4 runs (12 atoms): from 8 s (60 k-points, light settings) to 43 s (60 k-points, spin-polarised) on 4 vCPUs (Intel Xeon), summing to 91 s.", "r²SCAN single point, 11 runs (spin-polarised): from 11 s to 1.7 min (both of those: 24 atoms, 32 k-points, light settings) on 16 vCPUs, summing to 7.6 min.", "r²SCAN relaxation, 3 runs (spin-polarised): from 19 s (12 atoms, 192 k-points, 2 steps) to 57 s (12 atoms, 60 k-points, 15 steps) on 16 vCPUs (AMD EPYC), summing to 1.9 min.", "r²SCAN single point with band energies, 3 runs (24 atoms, spin-polarised): from 11 s (24 k-points, bands at 8 k-points) to 1.7 min (96 k-points, bands at 80 k-points) on 16 vCPUs, summing to 3.0 min.", "r²SCAN+SOC single point with band energies, 2 runs (24 atoms, 24 k-points): 2.5 min (bands at 8 k-points) and 5.0 min (with a search for the band edges over many further k-points) on 16 vCPUs.", "Together these used 5.5 vCPU-hours."]}}